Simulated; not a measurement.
{"formula": "La2Ga3Al5", "space_group": "P-4m2", "property": "Bader charges", "method": {"name": "r²SCAN, with Bader's analysis of the density", "program": "our DFT code", "known_error": "In our tests on over 100 crystals, our DFT code's and VASP's mean charges of an element differed by 0.01 e in the median, and by about 0.3 e at most, in perchlorates, where our DFT code's match a calculation with all the electrons."}, "notes": ["Sites are numbered by element in the order of the structure's list, and are given only where an element's atoms differ by 0.05 e or more.", "A Bader charge is not an oxidation state: in a salt it's usually smaller, and in an alloy it also counts how the atoms share the space.", "Our own script averages the atoms' charges, and gives any maximum of the density on a bond between two like atoms of a non-metal or metalloid to those atoms.", "Electrons between the atoms, as in an electride, count as an atom's unless the density has a maximum there."], "values": {"mean_charges_e": {"La": 1.36, "Ga": -1.03, "Al": 0.07}, "charges_of_unlike_sites_e": {"Ga1": -0.27, "Ga2": -1.41, "Al1": 1.0, "Al2": 0.0, "Al3": 0.01, "Al4": -0.32}, "mean_basin_volumes_Å3": {"La": 23.7, "Ga": 23.4, "Al": 17.9}}, "structure": {"cell": {"a": 4.347, "c": 10.969}, "sites": [["La", "2g", 0, 0.5, 0.2515], ["Ga", "1a", 0, 0, 0], ["Ga", "2g", 0, 0.5, 0.8675], ["Al", "1b", 0.5, 0.5, 0], ["Al", "1c", 0.5, 0.5, 0.5], ["Al", "1d", 0, 0, 0.5], ["Al", "2g", 0, 0.5, 0.6373]], "relaxed_in": "r²SCAN", "starting_structure": "a calculated one from the Alexandria database"}, "ground_state": {"method": "r²SCAN", "program": "our DFT code", "energy_above_hull_meV_per_atom": 44, "magnetic_order": "none"}, "notes_on_the_results": {"notes": ["The remaining notes are on the crystal's structure and ground state.", "Another structure of this formula, one from Alexandria in space group Ibam, lies 19 meV per atom below the crystal."]}, "run_times": {"this_property": ["Our DFT code, r²SCAN single point with Bader charges (10 atoms, 432 k-points): 50 s on 4 vCPUs (Intel Xeon)."]}}